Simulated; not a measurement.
{"film": "Ir", "face": "Ir(211)", "precursor": "IrF6", "co_reactants": ["SiH4"], "about": "A calculated cycle of thermal atomic layer deposition (ALD), in growth on one face of the film itself, so it says nothing of nucleation on another material. Its values are calculated, and use a measurement only where they say so. The precursor and the process may never have been tried, and volatility wasn't calculated. * marks an adsorbed species, (g) a gas and (s) a solid. Formulas show which atoms are joined, and no multiple bonds.", "caveat": "In rev-vdW-DF2's tests of this slab with Cl, CO and an adatom, a finer k-mesh than the energies' moved an energy of adsorption by up to 0.008 eV (0.4%), a wider cell (where the site was the same) by 0.009 eV (0.5%), and more held layers by 0.02 eV (1.2%), where the percentages are of those energies' mean size.", "series": ["Thermal ALD on Ir(211) with SiH4, in which the metal's precursor changes", "Thermal ALD on Ir(211) from IrF6, in which the co-reactant changes", "Thermal ALD from IrF6 and SiH4, in which the film or its face changes"], "conditions": "IrF6 at 10 Pa for 2 s, then SiH4 at 100 Pa for 10 s, each followed by 5 s in vacuum.", "method": {"slab": "The slab was cut from the crystal at rev-vdW-DF2's lattice (a = 3.859 Å), and is 8.5 Å thick, with its lowest 50% of atoms held. It has (111) terraces three atoms wide, between (100) steps.", "dft": "Plane-wave PAW DFT in our DFT code. Each adsorbed fragment and each step was calculated alone on a slab about 11 to 14 Å wide. Learned potentials proposed poses and paths, and rev-vdW-DF2 gave the structures and the adsorbates' harmonic vibrations. r²SCAN+rVV10, optB88-vdW and RPBE are single points on those. optB88-vdW is close kin to rev-vdW-DF2, so their agreement shows little. RPBE has no dispersion, and can leave a molecule unbound on those structures, which acts as a false barrier to its landing, so its kinetics means little for bulky precursors.", "network": "The steps were listed by rule: the loss of each ligand, the scissions of small fragments, chosen transfers of H and of ligands, and the ways to volatile products. A step outside that list may be faster. A metal complex or silane that any of our cycles doses is taken only in the pose in which it lands, even where a step makes it on the face. Some have a form that is lower by 0.2 to about 2 eV, so such a step can be far too slow.", "rates": "Harmonic transition-state theory, on the adsorbates' own modes less a saddle's lowest, with those under 50 cm⁻¹ raised to that, and ideal gases with their full entropy. There's no tunnelling, and equivalent paths count once. Diffusion and a molecule's landing in its adsorbed state are assumed to have no barrier. An atom joins or leaves a solid, with no barrier, as a bare adatom. On a flat face a lone one usually lies well above the solid, so the last ligand may leave more easily at a real step or island. A metal atom can also do so with one of the face's O, as at a kink, and in a further run with one halogen. Either can give etching, which may or may not be real. Where DFT's layers of a compound film's own elements, or of Al or Zn, gather into islands, atoms also pass straight between those and the solids, which can speed etching as well as growth, though a step's values are a lone adatom's. Other atoms first have to leave theirs.", "simulation": "Our own mean-field rate equations, with 15 sites a nm² and nothing fitted to measurements, ran from the clean face for up to 100 cycles. Residues can go on building up for thousands, so even a growth that isn't marked as still changing may later fall, or stop. By-products never return, one with a metal, Si or B but no C or H leaves no faster than its vapour pressure in that functional allows (where it isn't also a reactant, and the calculated solids and 100 Pa of O2 can make it up; RPBE's is often many powers of ten above the others', and can give false etching), and the face keeps its structure. In a cycle, residues stay on top and block the face, and a solid that their chemical potentials favour is only noted. The precursor was also run by itself, on the steps that all its cycles on this face share, and once more with its metal's carbides, nitrides, oxides and phosphides free to grow and one atomic layer of the film within reach. Any carbon of its own can also become graphite, with no barrier, in a third such run, and in no other. In those three its own O, and its N except on a nitride, are crowded as its other fragments are. No other solid has a surface of its own, so the model can miss the growth of an oxide that ends a real window. The cycles ended sooner only where they repeated exactly, or were very slow to integrate. Any others are marked as still changing if their deposit varied by over 5% plus 0.005 atoms a nm² in the last 30, unless they swing. A swing's mean can depend on the time steps. Si or B that nothing takes up stays adsorbed, so its dose limits itself by assumption. Bare foreign adatoms that are under 1e-20 a site name no solid, unless the face also holds islands of them, or bare carbon chains.", "crowding": "A fragment's binding weakens as in DFT's layers of it, or of one with the same two or more atoms other than H, and steeply beyond the densest, which a small cell can make too sharp for a large ligand. Any other, and NH3, is raised by the layer's spreading pressure times its van der Waals footprint, and if it's volatile by at most its binding. Any attraction in DFT's layers is left out, unless single atoms gather into islands. A gas with a calculated vapour pressure counts as volatile above 1e-4 Pa, a sharp switch that can itself start or stop the growth. Only this cycle's own layers lend their curves, so another cycle on this face may crowd the same fragment differently. A molecule that may lie on top of the layer takes almost no room, so one that evaporates slowly can pile up past a layer. A metal complex's saddle is raised as its reactants are, and any other by the mean of its two sides. There are no hydrogen bonds between unlike species, so NH3 and H2O are hindered too much. In 5678 of our rev-vdW-DF2 calculations of a fragment or a saddle in a layer of another, made after this rule was chosen, the mean rise was 0.52 eV, and 0.80 eV by this rule, whose mean error was 0.50 eV (77% of the rises' mean size). 40% of those layers were of O, CO, Cl or F, and 75% on pure metals. A full layer can jam, since a step's products need their whole size in it, which can give a false lack of growth. Growth can be very sensitive to those sizes: making one residue 7% smaller cut one cycle's a hundredfold, and giving fragments that differ only in H their own sizes, in place of one, moved some onsets by over 200 K, in several functionals alike. The model also assumes that H crowds only H, that bare metal atoms crowd only each other, that a co-reactant's own O, N, halogen, Si, B, Al or Zn species crowd only each other (but for O beside a halide or oxide precursor), and that all the rest crowd each other. In DFT's layers those groups do crowd each other. The assumption stands in for a real layer's defects and for reactions on top of it, so the groups' amounts can add up to more than a real face holds. One further run has a single group."}, "checks_against_measurements": ["This model missed our pass mark against published processes (70% of each outcome right, and temperatures within 50 K, better than guessing their median and 75% in order). So did an earlier version, whose cases guided its changes. It ran at its own doses, on flat faces, and is fitted to no case, but wasn't built blind to any. Growth counted, self-limited or not, at any temperature that the paper tried, unless one foreign solid stayed favoured. The figures are rev-vdW-DF2's. Its new cases are too few for a pass. Of 6 processes that grew the metal, it grew it in 3, but all of those are just old cases with one more dose. In 6 that grew an oxide or a nitride, it grew no metal, but nothing else either. For 7 precursors, its temperatures of decomposition were a mean 219 K from the published ones (42% of the absolute temperature; +162 K with its sign), or 120 K (23%; +40 K) if their carbon can become graphite, against 85 K for guessing their median. Many of the published ones are only upper bounds, and one is disputed. On the old cases, which are no test of the changes, it grew the metal in 19 of the 24 that did (RPBE in 4, and rev-vdW-DF2 in 2 if every adsorbate crowds every other), and wrongly in 3 of the 11 that didn't. It was off by 78 K (16%; +58 K) in 18 lowest reported temperatures of growth, against 47 K for guessing, and by 267 K (50%; +255 K) in 8 of decomposition, or 126 K (24%; +37 K) with graphite, against 86 K. Temperatures outside 50 to 650 °C count as those ends, and without graphite 9 of the 15 precursors didn't decompose below 650 °C. Most of the processes that grew the metal burn the ligands of Ru, Rh or Ir, and none confirms the model's growth from a chloride, or of a silicide or an aluminide.", "Against the tabulated enthalpies of 26 whole reactions of 12 precursors (halides, carbonyls and RuO₄), for each molecule of precursor, the mean absolute error was 1.57 eV (47% of the mean size) in rev-vdW-DF2, 1.59 (47%) in r²SCAN+rVV10, 1.94 (57%) in optB88-vdW and 1.76 (52%) in RPBE. Every one was too far uphill in every method, so the methods' spread doesn't show this error. VASP repeated three of them in all but RPBE, and was a further 0.05 to 0.36 eV uphill (2% to 13% of the error). In rev-vdW-DF2, 93 differences between them of over 0.3 eV (5.1 on average) were 15% off, and 95% had the right sign. So rev-vdW-DF2 missed our pass mark (0.5 eV and 15%). For 3 that burn two precursors' ligands, the mean absolute error was 5.53 eV (8.9% of the mean size) in rev-vdW-DF2, 4.46 (7.1%) in r²SCAN+rVV10, 5.67 (9.1%) in optB88-vdW and 4.88 (7.8%) in RPBE. So rev-vdW-DF2 missed our pass mark (the same).", "Against 15 barriers of small molecules on Ru, Rh, Ir and NiAl, derived from measurements (three are those of functionals that match molecular beams, one of them RPBE), the mean absolute error was 0.41 eV (46% of the mean size) in rev-vdW-DF2, 0.50 (55%) in r²SCAN+rVV10, 0.35 (39%) in optB88-vdW and 0.16 (18%) in RPBE. On average rev-vdW-DF2 put the 7 from the gas 0.56 eV (77%) too low, the 5 splittings on the surface 0.29 eV (31%) too low and the 3 recombinations 0.28 eV (22%) too high. In rev-vdW-DF2, 29 differences between them of over 0.2 eV (0.87 on average) were 58% off, and 86% had the right sign. So rev-vdW-DF2 missed our pass mark (0.2 eV and 25%, with differences under 50% off and 85% right in sign). RPBE met it. Trends between faces are barely tested. No measured case had a halogen, a precursor or a large ligand, or was on Mo or a silicide.", "Against 9 binding energies of H, O and small molecules on Ru, Rh and Ir, derived from measurements, the mean absolute error was 0.33 eV (29% of the mean size) in rev-vdW-DF2, 0.49 (43%) in r²SCAN+rVV10, 0.33 (29%) in optB88-vdW and 0.29 (25%) in RPBE. In rev-vdW-DF2, all of them were too strong. RPBE's error is mostly that of NH₃ and two alkanes, which it binds too weakly or not at all. In rev-vdW-DF2, 7 differences between them of over 0.2 eV (0.61 on average) were 25% off, and 100% had the right sign. So rev-vdW-DF2 missed our pass mark (0.2 eV and 25%, with differences under 50% off and 85% right in sign). Trends between faces are barely tested. No measured case had a halogen, a precursor or a large ligand, or was on Mo or a compound."], "this_network": {"fragments": 27, "steps": {"with a saddle": 25, "with no saddle on their lowest proposed path": 4, "with an estimated top": 2, "dropped, since a fragment of theirs falls apart by itself": 5}, "layers": 5}, "how_steps_are_given": "Each functional's list is the reaction energy and the barrier (electronic, in eV), and log10 of the rate constant per second at 200, 300 and 400 °C. All are for the bare face, and count from reactants that lie apart, so crowding changes them. A rate is the constant times each reactant's coverage, and a landing's is for one site at its dose's pressure. The bonds and the prefactor are rev-vdW-DF2's, and the prefactor goes with the electronic barrier at 300 °C. The lists of fastest steps rank only scissions, chosen transfers and desorption, and not additions or most other reverse steps, which may be faster.", "cycle": {"simulation": "rev-vdW-DF2's at 125 °C", "outcome": "self-limited growth", "its last cycle's balance for each Ir atom, to two figures, without traces but with side reactions, which an endless supply of gas can make huge": "4.2 IrF6(g) + 3.9 SiH4(g) → Ir(s) + 3.2 IrF4(g) + 1.8 SiF4(g) + 0.41 SiHF3(g) + 1.7 SiF2(g) + 7.1 H2(g) + 0.83 HF(g)", "doubt": "For its gases to leave at 125 °C, the model's crowding has to weaken their binding: IrF4's by at least 1.8 eV and SiF2's by at least 1.9 eV. On a real face they may stay, or react in another way.", "route": "One closed route along that cycle's net flows, for one unit of Ir. Others run beside it, so its net reaction needn't be the balance.", "net": {"reaction": "IrF6(g) + 3/2 SiH4(g) → Ir(s) + 3/2 SiF4(g) + 3 H2(g)", "electronic energy, and free energy at 200, 300 and 400 °C with each gas at 1 bar, in eV": {"rev-vdW-DF2": [-13.72, -14.79, -15.0, -15.21], "r²SCAN+rVV10": [-14.21, -15.28, -15.48, -15.7], "optB88-vdW": [-13.63, -14.7, -14.91, -15.12], "RPBE": [-12.91, -13.98, -14.19, -14.4]}, "agreement": "The functionals agree on the sign at 300 °C, where they differ by up to 1.29 eV, or 9% of its mean size.", "by_other_methods": {"about": "Enthalpy at 298 K, partly from measurement. The gases and the solid's free atoms are in each method, in Gaussians, with rev-vdW-DF2's vibrations. The atoms condense by their elements' measured enthalpies of sublimation (CRC Handbook, 2000), and a compound forms from its elements in rev-vdW-DF2. It has no spin–orbit coupling, whose lowering of a heavy atom would put deposition further downhill. No rate or simulation uses it. Against the tabulated enthalpies of 12 reductions of gaseous halides and oxides by H₂, the mean absolute error was 0.46 eV (20% of the mean size) in ωB97M-V, 0.55 (23%) in ωB97M(2) and 0.35 (15%) in CCSD(T). So ωB97M-V missed our pass mark (0.5 eV and 15%). On the 26 reactions by which the slabs' methods were checked, the mean absolute error was 0.72 eV (21% of the mean size) in ωB97M-V, 0.85 (25%) in ωB97M(2) and 0.32 (9.4%) in CCSD(T). On the 3 that burn ligands, the mean absolute error was 1.68 eV (2.7% of the mean size) in ωB97M-V, 1.68 (2.7%) in ωB97M(2) and 0.32 (2.1%) in CCSD(T) (on the 1 that gave a value). No scored case had Rh or Ir.", "enthalpy_at_25_°C_eV": {"CCSD(T)": -16.13, "ωB97M-V": -15.55, "ωB97M(2)": -15.05}}}, "doses": [{"dose": "IrF6", "sum": "IrF6(g) + 3/2 Si* → Ir(s) + 3/2 SiF4(g)", "steps": [{"step": "IrF6(g) → IrF6*", "rev-vdW-DF2": [-2.92, 0.0, 3.7, 3.6, 3.6], "r²SCAN+rVV10": [-3.47, 0.0, 3.7, 3.6, 3.6], "optB88-vdW": [-3.07, 0.0, 3.7, 3.6, 3.6], "RPBE": [-1.76, 0.0, 3.7, 3.6, 3.6]}, {"step": "IrF6* → IrF5* + F*", "rev-vdW-DF2": [-1.56, 0.0, 12.4, 12.4, 12.4], "r²SCAN+rVV10": [-1.84, 0.0, 12.8, 12.7, 12.7], "optB88-vdW": [-1.53, 0.0, 12.5, 12.4, 12.4], "RPBE": [-1.09, 0.03, 12.0, 12.1, 12.1], "bonds_at_the_saddle": "Ir–F 2.19 Å", "log10_prefactor": 12.4}, {"step": "IrF5* → IrF4* + F*", "rev-vdW-DF2": [-0.74, 0.13, 11.6, 11.8, 12.0], "r²SCAN+rVV10": [-0.54, 0.23, 10.6, 11.0, 11.3], "optB88-vdW": [-0.77, 0.13, 11.7, 11.9, 12.1], "RPBE": [-1.2, 0.16, 11.3, 11.6, 11.8], "bonds_at_the_saddle": "Ir–F 2.46 Å", "log10_prefactor": 13.0}, {"step": "IrF4* → IrF3* + F*", "note": "Its lowest proposed path had no saddle. Any further barrier is the height of a pose on that path over the lowest one.", "rev-vdW-DF2": [-0.87, 0.0, 13.0, 13.1, 13.1], "r²SCAN+rVV10": [-1.01, 0.0, 13.0, 13.1, 13.1], "optB88-vdW": [-0.76, 0.0, 13.0, 13.1, 13.1], "RPBE": [-0.46, 0.07, 11.7, 11.8, 11.9], "log10_prefactor": 13.1}, {"step": "IrF3* → IrF2* + F*", "note": "Its lowest proposed path had no saddle. Any further barrier is the height of a pose on that path over the lowest one.", "rev-vdW-DF2": [-1.14, 0.0, 13.0, 13.1, 13.1], "r²SCAN+rVV10": [-1.22, 0.0, 13.0, 13.1, 13.1], "optB88-vdW": [-1.09, 0.0, 13.0, 13.1, 13.1], "RPBE": [-1.24, 0.0, 13.0, 13.1, 13.1], "log10_prefactor": 13.1}, {"step": "IrF2* → IrF* + F*", "note": "Its lowest proposed path had no saddle. Any further barrier is the height of a pose on that path over the lowest one.", "rev-vdW-DF2": [-0.81, 0.06, 12.8, 13.0, 13.1], "r²SCAN+rVV10": [-0.77, 0.19, 11.4, 11.8, 12.1], "optB88-vdW": [-0.79, 0.05, 12.9, 13.1, 13.1], "RPBE": [-0.89, 0.0, 13.0, 13.1, 13.1], "log10_prefactor": 13.5}, {"step": "IrF* → Ir* + F*", "rev-vdW-DF2": [0.41, 0.82, 3.8, 5.3, 6.3], "r²SCAN+rVV10": [0.34, 0.81, 3.9, 5.4, 6.4], "optB88-vdW": [0.38, 0.8, 4.0, 5.5, 6.5], "RPBE": [0.52, 0.88, 3.1, 4.8, 5.9], "bonds_at_the_saddle": "Ir–F 2.77 Å", "log10_prefactor": 12.5}, {"step": "Si* + F* → SiF*", "times": "3/2", "rev-vdW-DF2": [-1.22, 0.7, 5.4, 6.7, 7.6], "r²SCAN+rVV10": [-1.29, 0.88, 3.5, 5.2, 6.3], "optB88-vdW": [-1.22, 0.69, 5.6, 6.8, 7.7], "RPBE": [-1.28, 0.67, 5.7, 7.0, 7.8], "bonds_at_the_saddle": "F–Si 2.41 Å", "log10_prefactor": 12.9}, {"step": "SiF* + F* → SiF2*", "times": "3/2", "rev-vdW-DF2": [-0.07, 0.75, 4.8, 6.1, 7.1], "r²SCAN+rVV10": [0.15, 0.86, 3.6, 5.2, 6.3], "optB88-vdW": [-0.21, 0.73, 4.9, 6.3, 7.2], "RPBE": [-0.2, 0.73, 4.9, 6.3, 7.2], "bonds_at_the_saddle": "F–Si 2.29 Å", "log10_prefactor": 12.7}, {"step": "SiF2* + F* → SiF3*", "times": "3/2", "rev-vdW-DF2": [-0.42, 0.58, 6.1, 7.2, 7.9], "r²SCAN+rVV10": [-0.38, 0.59, 6.0, 7.1, 7.9], "optB88-vdW": [-0.47, 0.59, 6.0, 7.1, 7.8], "RPBE": [-0.51, 0.75, 4.3, 5.7, 6.6], "bonds_at_the_saddle": "F–Si 2.42 Å", "log10_prefactor": 12.3}, {"step": "SiF3* + F* → SiF4*", "times": "3/2", "rev-vdW-DF2": [0.21, 0.93, 2.4, 4.1, 5.3], "r²SCAN+rVV10": [0.37, 1.02, 1.4, 3.3, 4.6], "optB88-vdW": [0.14, 0.9, 2.7, 4.4, 5.6], "RPBE": [-0.01, 0.95, 2.2, 3.9, 5.2], "bonds_at_the_saddle": "Si–F 1.73 Å", "log10_prefactor": 12.3}, {"step": "SiF4* → SiF4(g)", "times": "3/2", "rev-vdW-DF2": [0.24, 0.24, 12.7, 13.0, 13.1], "r²SCAN+rVV10": [0.38, 0.38, 11.3, 11.8, 12.1], "optB88-vdW": [0.33, 0.33, 11.8, 12.2, 12.4], "RPBE": [-0.14, 0.0, 13.0, 13.1, 13.1], "log10_prefactor": 15.1}, {"step": "Ir* → Ir(s)", "reaction_energy_eV": {"rev-vdW-DF2": -0.52, "r²SCAN+rVV10": -0.51, "optB88-vdW": -0.49, "RPBE": -0.47}}]}, {"dose": "SiH4", "sum": "3/2 SiH4(g) → 3 H2(g) + 3/2 Si*", "steps": [{"step": "SiH4(g) → SiH2* + 2 H*", "times": "3/2", "note": "No minimum was found for SiH4*, whose pieces stand for it.", "rev-vdW-DF2": [-3.43, 0.0, 5.2, 5.1, 5.1], "r²SCAN+rVV10": [-3.93, 0.0, 5.2, 5.1, 5.1], "optB88-vdW": [-3.25, 0.0, 5.2, 5.1, 5.1], "RPBE": [-2.74, 0.0, 5.2, 5.1, 5.1]}, {"step": "SiH2* → SiH* + H*", "times": "3/2", "rev-vdW-DF2": [-1.74, 0.06, 12.1, 12.2, 12.3], "r²SCAN+rVV10": [-2.03, 0.05, 12.3, 12.3, 12.4], "optB88-vdW": [-1.54, 0.11, 11.6, 11.8, 11.9], "RPBE": [-1.61, 0.14, 11.4, 11.6, 11.7], "bonds_at_the_saddle": "Si–H 1.55 Å", "log10_prefactor": 12.8}, {"step": "SiH* → Si* + H*", "times": "3/2", "rev-vdW-DF2": [-0.36, 0.26, 10.7, 11.1, 11.4], "r²SCAN+rVV10": [-0.36, 0.29, 10.4, 10.8, 11.2], "optB88-vdW": [-0.31, 0.29, 10.4, 10.9, 11.2], "RPBE": [-0.31, 0.3, 10.3, 10.8, 11.1], "bonds_at_the_saddle": "Si–H 1.59 Å", "log10_prefactor": 13.4}, {"step": "2 H* → H2*, with no saddle by assumption", "times": "3", "note": "Many starts of H2* fell apart as they relaxed on the learned potential PET-MAD, so the simulation lets it split and rejoin with no saddle, beside any path that has one. DFT didn't test that.", "reaction_energy_eV": {"rev-vdW-DF2": 1.48, "r²SCAN+rVV10": 1.76, "optB88-vdW": 1.35, "RPBE": 1.31}}, {"step": "H2* → H2(g)", "times": "3", "rev-vdW-DF2": [0.06, 0.06, 11.6, 11.6, 11.5], "r²SCAN+rVV10": [0.07, 0.07, 11.5, 11.5, 11.4], "optB88-vdW": [0.07, 0.07, 11.4, 11.4, 11.4], "RPBE": [-0.02, 0.0, 12.4, 12.2, 12.1], "log10_prefactor": 12.1}]}]}, "competing_reactions": {"fastest_steps_of_each_reactant_and_ligand": {"IrF6*": [{"step": "IrF6* → IrF5* + F*", "values": "as above"}, {"step": "IrF6* + Si* → IrF5* + SiF*", "rev-vdW-DF2": [-2.77, 0.32, 9.7, 10.2, 10.6], "r²SCAN+rVV10": [-3.13, 0.3, 9.9, 10.4, 10.8], "optB88-vdW": [-2.75, 0.3, 9.9, 10.4, 10.8], "RPBE": [-2.37, 0.5, 7.7, 8.6, 9.3], "bonds_at_the_saddle": "Ir–F 2.37 Å, F–Si 2.42 Å", "log10_prefactor": 13.0}, {"step": "IrF6* + H* → IrF5* + HF*", "note": "Its top isn't a converged saddle, but is held where a learned potential's was.", "rev-vdW-DF2": [-0.71, 4.1, 5.9, 7.3], "r²SCAN+rVV10": [-0.79, 1.19, 2.8, 4.8, 6.3], "optB88-vdW": [-0.68, 1.09, 3.8, 5.7, 7.1], "RPBE": [-0.37, 1.34, 1.1, 3.5, 5.1], "log10_prefactor": 15.3}, {"step": "IrF6* → IrF6(g)", "rev-vdW-DF2": [2.92, 2.92, -14.2, -8.9, -5.2], "r²SCAN+rVV10": [3.47, 3.47, -20.0, -13.7, -9.3], "optB88-vdW": [3.07, 3.07, -15.7, -10.2, -6.3], "RPBE": [1.76, 1.76, -1.8, 1.3, 3.5], "log10_prefactor": 16.8}]}, "the_precursor_alone": {"about": "One dose and purge of the precursor on the clean face at 400 °C, in rev-vdW-DF2's simulation.", "gases_given_off_less_taken_up_per_nm2": {"IrF4(g)": 55000, "IrF6(g)": -37000, "IrF5(g)": 0.52}, "left_on_each_nm2": {"F*": 6.5, "IrF*": 1.5, "IrF2*": 0.18}, "doubt": "For its gases to leave at 400 °C, the model's crowding has to weaken their binding: IrF5's by at least 1.7 eV. On a real face they may stay, or react in another way.", "one_of_its_routes": "1/2 Ir(s) + IrF6(g) → 3/2 IrF4(g)", "steps": [{"step": "IrF6(g) → IrF6*", "values": "as above"}, {"step": "IrF6* → IrF5* + F*", "values": "as above"}, {"step": "IrF5* → IrF4* + F*", "values": "as above"}, {"step": "IrF4* → IrF4(g)", "times": "3/2", "rev-vdW-DF2": [3.29, 3.29, -17.4, -11.4, -7.3], "r²SCAN+rVV10": [3.53, 3.53, -19.9, -13.5, -9.0], "optB88-vdW": [3.38, 3.38, -18.3, -12.2, -7.9], "RPBE": [2.24, 2.24, -6.2, -2.2, 0.6], "log10_prefactor": 17.6}, {"step": "Ir(s) → Ir*", "times": "1/2", "reaction_energy_eV": {"rev-vdW-DF2": 0.52, "r²SCAN+rVV10": 0.51, "optB88-vdW": 0.49, "RPBE": 0.47}}, {"step": "Ir* + F* → IrF*", "times": "1/2", "rev-vdW-DF2": [-0.41, 0.42, 8.4, 9.2, 9.7], "r²SCAN+rVV10": [-0.34, 0.47, 7.8, 8.7, 9.3], "optB88-vdW": [-0.38, 0.41, 8.4, 9.2, 9.7], "RPBE": [-0.52, 0.36, 8.9, 9.6, 10.1], "bonds_at_the_saddle": "Ir–F 2.77 Å", "log10_prefactor": 12.8}, {"step": "IrF* + F* → IrF2*", "times": "1/2", "note": "Its lowest proposed path had no saddle. Any further barrier is the height of a pose on that path over the lowest one.", "rev-vdW-DF2": [0.81, 0.87, 3.9, 5.6, 6.8], "r²SCAN+rVV10": [0.77, 0.97, 2.9, 4.8, 6.1], "optB88-vdW": [0.79, 0.84, 4.2, 5.8, 6.9], "RPBE": [0.89, 0.89, 3.3, 5.0, 6.3], "log10_prefactor": 13.3}, {"step": "IrF2* + F* → IrF3*", "times": "1/2", "note": "Its lowest proposed path had no saddle. Any further barrier is the height of a pose on that path over the lowest one.", "rev-vdW-DF2": [1.14, 1.14, 0.5, 2.7, 4.3], "r²SCAN+rVV10": [1.22, 1.22, -0.4, 2.0, 3.6], "optB88-vdW": [1.09, 1.09, 1.1, 3.2, 4.7], "RPBE": [1.24, 1.24, -0.6, 1.8, 3.5], "log10_prefactor": 12.7}, {"step": "IrF3* + F* → IrF4*", "times": "1/2", "note": "Its lowest proposed path had no saddle. Any further barrier is the height of a pose on that path over the lowest one.", "rev-vdW-DF2": [0.87, 0.87, 3.6, 5.3, 6.5], "r²SCAN+rVV10": [1.01, 1.01, 2.0, 4.0, 5.4], "optB88-vdW": [0.76, 0.76, 4.7, 6.2, 7.3], "RPBE": [0.46, 0.53, 6.6, 7.6, 8.3], "log10_prefactor": 12.9}]}, "by_thermodynamics": {"about": "Each reactant's most favourable overall reaction by itself or with the film, whatever its rate, among the calculated solids and this network's gases, by rev-vdW-DF2's free energy at 300 °C.", "IrF6": "none", "SiH4": {"reaction": "3 Ir(s) + SiH4(g) → Ir3Si(s) + 2 H2(g)", "electronic energy, and free energy at 200, 300 and 400 °C with each gas at 1 bar, in eV": {"rev-vdW-DF2": [-1.64, -2.15, -2.25, -2.35], "r²SCAN+rVV10": [-1.76, -2.28, -2.37, -2.47], "optB88-vdW": [-1.45, -1.97, -2.06, -2.16], "RPBE": [-1.46, -1.98, -2.08, -2.18]}, "agreement": "The functionals agree on the sign at 300 °C, where they differ by up to 0.31 eV, or 14% of its mean size."}}, "decomposition_in_the_gas": {"method": "Single points in Gaussian bases in our DFT code, on PBE0-D3(BJ) structures, for the single steps that a search with the learned potential OrbMol-v2 found likeliest. Saddles have transition-state theory's rates, and bonds that break without one a ceiling, from rejoining at every collision. The rates are for 10 Pa of the vapour in 100 Pa of N2, and are forward ones alone, so less is lost where the products rejoin. Surfaces, chains and routes of several steps aren't counted, and can be far faster. Against 5 measured rates of silanes' and aluminium alkyls' eliminations at high pressure, the rates were off by a mean factor of 18.1 in ωB97M-V, 19.8 in PBE0-D3(BJ) and 86.0 in r²SCAN-D4. As free-energy barriers, in ωB97M-V, 8 differences between them of over 0.2 eV (0.68 on average) were 29% off, and 100% had the right sign. So ωB97M-V missed our pass mark (tenfold, with differences under 50% off and 85% right in sign). No transition metal's rate was checked, nor the slowing at low pressure. These rates aren't in the simulation.", "IrF6": {"fastest_at_400_°C": "IrF6 → IrF5 + F", "log10 of a ceiling on the calculated channels' forward rate per second at 200, 300 and 400 °C": {"ωB97M-V": [-12.5, -7.4, -4.0], "PBE0-D3(BJ)": [-14.9, -9.2, -5.4], "r²SCAN-D4": [-21.1, -14.2, -9.4], "ωB97M(2)": [-13.8, -8.3, -4.7], "CCSD(T)": [-13.4, -8.0, -4.5]}}, "SiH4": {"fastest_at_400_°C": "SiH4 → SiH2 + H2", "doubts": ["This molecule is one of the check's. At 837 °C and high pressure, ωB97M-V's rate for single molecules is 7.4 times too slow."], "log10 of the calculated channels' forward rate per second at 200, 300 and 400 °C": {"ωB97M-V": [-13.9, -9.4, -6.3], "PBE0-D3(BJ)": [-14.8, -10.2, -6.9], "r²SCAN-D4": [-15.2, -10.5, -7.2], "ωB97M(2)": [-14.9, -10.2, -7.0], "CCSD(T)": [-14.4, -9.8, -6.7]}}}}, "simulated_growth": {"about": "Simulated every 25 °C. Growth is the metal's atoms a nm² in the last cycle, and counts from 0.15. It's unlimited, as in chemical vapour deposition, if it's over 30 or if a dose of the precursor by itself still deposits over a quarter as much after 200 to 1,900 s of it, on the shared steps, which lack any traps or routes that this cycle's add. That deposit may then still be changing, by tenfold or more. What one reactant deposits otherwise is named at about that share, and etching is a net loss of the metal. Such rates assume an endless supply of gas. Self-limited growth needn't be saturated, since the cycle may clear the residues that stop a reactant by itself. A window is where growth is self-limited, the metal's share of the deposit is within 9 at.% of the film's, the precursor doesn't go on depositing with its residues, and no foreign solid is named. One is named only if it's favoured at the end of every dose (in unlimited growth, of the precursor's), among the elements and the incomplete set of compounds, nearly all binary, that were calculated. The face also has to hold over one atom a nm² of each of its foreign elements, even if only in whole ligands, so a solid may be favoured within a window too. Of several, the one that gains most for each of its atoms is named, though another may be more stable. All four functionals put every checked deposition from a halide, a carbonyl or RuO4 too far uphill, by about half of its enthalpy's mean size, so a lack of growth, or etching, may be false even where they agree.", "doubt": "In the model all sites are alike, and each fragment and top has the best place that was found, so on this face every site can act as the step's edge, and the terraces have no paths of their own. IrF4 leaves as fast as its vapour pressure in the model allows at 50 to 75 °C in r²SCAN+rVV10; 50 °C in optB88-vdW. That rate is an upper bound, and the pressure can be several powers of ten off, so any etching, onset or end of growth there is unsure. Whether rev-vdW-DF2 has a window rests on which adsorbates are assumed to crowd each other.", "rev-vdW-DF2": {"outcomes": {"50 to 175 °C": "self-limited growth", "200 to 650 °C": "etching"}, "°C": [100, 150, 200, 250, 300, 350, 400], "Ir in a cycle": [3.5, 5.0, -38, -500, -2400, -7700, -18000], "Ir from the precursor alone": [0, 0, -47, -510, -2400, -7700, -18000]}, "r²SCAN+rVV10": {"outcomes": {"50 to 375 °C": "self-limited growth", "400 to 650 °C": "etching"}, "°C": [100, 150, 200, 250, 300, 350, 400], "Ir in a cycle": [3.7, 1.5, 3.5, 7.3, 9.2, 8.6, -36000], "Ir from the precursor alone": [0, 0, 0, 0, 0, -2.2, -36000]}, "optB88-vdW": {"outcomes": {"50 to 200 °C": "self-limited growth", "225 to 650 °C": "etching"}, "°C": [100, 150, 200, 250, 300, 350, 400], "Ir in a cycle": [3.2, 3.1, 1.7, -1200, -9300, -25000, -40000], "Ir from the precursor alone": [0, 0, -4.5, -1200, -9300, -25000, -40000]}, "RPBE": {"outcomes": {"50 to 650 °C": "etching"}, "°C": [100, 150, 200, 250, 300, 350, 400], "Ir in a cycle": [-440, -9000, -5300, -4600, -4500, -4500, -4400], "Ir from the precursor alone": [-450, -9000, -5400, -4700, -4500, -4500, -4400]}, "rev-vdW-DF2, if every adsorbate crowds every other": {"50 to 350 °C": "no growth of Ir, with solid IrSi favoured", "375 °C": "no growth of Ir, with solid Ir4Si5 favoured", "400 to 450 °C": "no growth of Ir, with solid Ir3Si4 favoured", "475 to 525 °C": "no growth of Ir, with solid Ir3Si5 favoured", "550 °C": "no growth of Ir, with solid Ir3Si4 favoured", "575 to 650 °C": "no growth of Ir, with solid IrSi favoured"}, "rev-vdW-DF2, if a metal atom can join or leave the film with one halogen, as at a kink": {"50 to 125 °C": "self-limited growth", "150 to 650 °C": "etching"}}, "one_simulated_cycle": {"about": "Cycle 3 of rev-vdW-DF2's simulation at 125 °C, on each nm². Only the largest amounts are given.", "doses": [{"dose": "IrF6", "gases_given_off_less_taken_up": {"IrF6(g)": -22, "IrF4(g)": 17, "SiF2(g)": 7.9, "SiF4(g)": 6.1, "HF(g)": 3.6, "SiHF3(g)": 1.9}, "left_after_its_purge": {"F*": 17}}, {"dose": "SiH4", "gases_given_off_less_taken_up": {"H2(g)": 37, "SiH4(g)": -20, "SiF4(g)": 3.0, "SiF2(g)": 0.91, "HF(g)": 0.67, "SiHF3(g)": 0.24, "SiH2F2(g)": 0.0095}, "left_after_its_purge": {"Si*": 14, "H*": 5.5, "SiF*": 1.3}}]}, "simulated_window_up_to_400_°C": {"rev-vdW-DF2": "50 to 175 °C", "r²SCAN+rVV10": "50 to 375 °C", "optB88-vdW": "50 to 200 °C", "RPBE": "none", "agreement": "The functionals disagree on whether there is one.", "rev-vdW-DF2, if every adsorbate crowds every other": "none", "rev-vdW-DF2, if a metal atom can join or leave the film with one halogen, as at a kink": "50 to 125 °C", "caveat": "Within rev-vdW-DF2's window, a long dose of the precursor by itself favours solid IrF3. It might go on decomposing on that solid, which the model can't show, so a real window may end far lower.", "solids_within_a_cycle": "At 125 °C rev-vdW-DF2 favours solid Ir4Si5 after SiH4, by 1.00 eV an atom. The model keeps such atoms on top, for another dose to remove, so a real film may be less pure, or that solid."}}